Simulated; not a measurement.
{"formula": "Sr5Ca5Sb6", "space_group": "Amm2", "property": "electric field gradients and quadrupole couplings", "method": {"name": "r²SCAN+rVV10", "program": "dft", "known_error": "In our tests on 74 crystals, none a known magnet or with a U, 83 quadrupole couplings lay typically 10% from the measured ones, but small ones can be far off, and in four salts with nearly degenerate d orbitals Fe's Mössbauer splittings were mostly 1.6 to 3 times too large."}, "notes": ["The gradients are for atoms at rest. Vzz is the tensor's principal value of largest size. A coupling is the size of eQVzz/h, for the isotope's tabulated quadrupole moment Q (Stone, IAEA, INDC(NDS)-0833, 2021). A site's number counts its element's sites in the structure's order.", "Spin–orbit coupling is left out, which can move the gradients at and beside Sb. In our tests it moved some heavy elements' by next to nothing, and Bi's in Bi₂Se₃ by over half.", "The gradients are those of the magnetic state, whose order, uneven filling of the orbitals or slight distortion can give a site a gradient or an asymmetry that the structure's symmetry forbids. Where it makes a site's atoms differ, the largest is given. An NQR line leaves out the hyperfine field of that order, which would split it."], "caution": "The crystal's structure or ground state is in some doubt; see the notes after the results.", "values": {"sites": {"Sr1": {"Vzz_1e21_V_per_m2": -4.8, "asymmetry": 0.6, "isotope": "87Sr", "quadrupole_coupling_size_MHz": 35.4, "highest_NQR_line_MHz": 5.73}, "Sr2": {"Vzz_1e21_V_per_m2": -4.74, "asymmetry": 0.42, "isotope": "87Sr", "quadrupole_coupling_size_MHz": 35.0, "highest_NQR_line_MHz": 5.75}, "Sr3": {"Vzz_1e21_V_per_m2": -4.49, "asymmetry": 0.41, "isotope": "87Sr", "quadrupole_coupling_size_MHz": 33.1, "highest_NQR_line_MHz": 5.44}, "Ca1": {"Vzz_1e21_V_per_m2": -2.23, "asymmetry": 0.75, "isotope": "43Ca", "quadrupole_coupling_size_MHz": 2.2, "highest_NQR_line_MHz": 0.444}, "Ca2": {"Vzz_1e21_V_per_m2": 0.37, "asymmetry": 0.35, "isotope": "43Ca", "quadrupole_coupling_size_MHz": 0.362, "highest_NQR_line_MHz": 0.077}, "Sb1": {"Vzz_1e21_V_per_m2": -9.33, "asymmetry": 0.37, "Vzz_axis": "along c (towards a neighbouring Sr)", "isotope": "121Sb", "quadrupole_coupling_size_MHz": 122, "highest_NQR_line_MHz": 35.8}, "Sb2": {"Vzz_1e21_V_per_m2": -6.64, "asymmetry": 0.03, "Vzz_axis": "along c (towards a neighbouring Ca)", "isotope": "121Sb", "quadrupole_coupling_size_MHz": 87.2, "highest_NQR_line_MHz": 26.2}, "Sb3": {"Vzz_1e21_V_per_m2": -8.75, "asymmetry": 0.04, "Vzz_axis": "towards a neighbouring Sr", "isotope": "121Sb", "quadrupole_coupling_size_MHz": 115, "highest_NQR_line_MHz": 34.5}, "Sb4": {"Vzz_1e21_V_per_m2": -6.97, "asymmetry": 0.4, "Vzz_axis": "towards a neighbouring Sr", "isotope": "121Sb", "quadrupole_coupling_size_MHz": 91.5, "highest_NQR_line_MHz": 26.6}}}, "structure": {"cell": {"a": 7.062, "b": 16.064, "c": 9.339}, "sites": [["Sr", "2a", 0, 0, 0], ["Sr", "4d", 0, 0.1254, 0.3807], ["Sr", "4e", 0.5, 0.1265, 0.1276], ["Ca", "2b", 0.5, 0, 0.5119], ["Ca", "8f", 0.2499, 0.1662, 0.7526], ["Sb", "2a", 0, 0, 0.6479], ["Sb", "2b", 0.5, 0, 0.8572], ["Sb", "4d", 0, 0.1968, 0.0579], ["Sb", "4e", 0.5, 0.1919, 0.4528]], "relaxed_in": "r²SCAN+rVV10", "starting_structure": "a calculated one from the Alexandria database"}, "ground_state": {"method": "r²SCAN+rVV10", "program": "dft", "energy_above_hull_meV_per_atom": 17, "magnetic_order": "ferromagnetic", "kind_of_order_is_decided_in_this_method": false}, "notes_on_the_results": {"notes": ["By Löwdin's projections, Sb1's p orbital along the axis of Vzz holds 1.40 electrons, and the two across it 1.35 each on average; Sb3's p orbital along the axis of Vzz holds 1.39 electrons, and the two across it 1.35 each on average; Sb4's p orbital along the axis of Vzz holds 1.40 electrons, and the two across it 1.36 each on average. These counts move charge from anions to cations, so they compare only between sites with like neighbours, and to about 0.03 electron. In our tests an imbalance of under 0.2 electron followed the gradient poorly.", "At Sr1, Sr2, Sr3, Ca1 and Ca2, a coarser mesh of k-points may change the gradient by up to a quarter, or by 0.04 × 10²¹ V/m² where it is small.", "The remaining notes are on the crystal's structure and ground state.", "The magnetic order is undecided, since a rougher run with opposed spins, which are slight within the atomic spheres, ended near or below parallel spins and wasn't followed up. DFT often gives a metal weak moments that the real one lacks, so this one's may not be real.", "The ground state's bands, in r²SCAN+rVV10, touch or overlap only slightly, and that functional can close a real gap."]}, "run_times": {"this_property": ["r²SCAN+rVV10 single point with electric field gradients, 2 runs (16 atoms, spin-polarised): 1.9 min (189 k-points) and 3.1 min (360 k-points) on 16 vCPUs (AMD EPYC).", "r²SCAN+rVV10 single point (16 atoms, 189 k-points, spin-polarised): 2.1 min on 16 vCPUs (AMD EPYC).", "Together these used 1.9 vCPU-hours."]}}